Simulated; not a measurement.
{"formula": "Hf2ZrNiPd3As4", "space_group": "Pm", "property": "orbital make-up of the electronic states", "method": {"name": "r²SCAN, with Löwdin's projections of the states", "program": "our DFT code", "known_error": "In our tests on 61 crystals, our DFT code and VASP agreed within 0.05 eV on a centre and 1 point on a share nine times in ten, but another choice of orbitals often changes a share by 10 to 60% of itself, and typically moves a centre by 0.1 eV, or by 0.3 for an early metal's d and 0.7 for a metal's p."}, "notes": ["Our DFT code projects the states on free atoms' orbitals, made orthogonal by Löwdin's method, and our own script averages over energy, so counts and shares are approximate.", "A shell's centre is the mean energy of the middle 80% of its filled states, over all its element's atoms, and its marks are the means around their 10% and 90% points. Its count includes its share of the bonds, so a formally empty shell has one too.", "Energies are from the Fermi level, and states are counted down to −12 eV, or −17 for Hf 5d, Zr 4d, As 4s and As 4p. A shell may have gaps between its marks, so its centre is a mean and needn't be a level. Weight in a distant band can pull a mark far out, and the centre too.", "Densities of states are of both spins, and are converged to about 5%, except beside narrow peaks and in dips. Those at the Fermi level are averaged over about 0.1 eV, so beside a steep edge they take in its tail.", "The rest of the states lies in shells that aren't named, such as most elements' outer s, or in no orbital, as between the atoms. Most metals' empty p shells aren't projected on, so their neighbours' counts and shares take in part of that weight.", "These states are calculated without spin–orbit coupling, which would split Hf 5d."], "structure": {"cell": {"a": 6.571, "b": 3.874, "c": 7.593, "beta": 89.9}, "sites": [["Hf", "1a", 0, 0, 0], ["Hf", "1b", 0.4273, 0.5, 0.4912], ["Zr", "1a", 0.5048, 0, 0.8716], ["Ni", "1b", 0.3335, 0.5, 0.1267], ["Pd", "1a", 0.118, 0, 0.6134], ["Pd", "1a", 0.5909, 0, 0.2435], ["Pd", "1b", 0.8202, 0.5, 0.7396], ["As", "1a", 0.2001, 0, 0.2933], ["As", "1a", 0.7147, 0, 0.5528], ["As", "1b", 0.2189, 0.5, 0.8222], ["As", "1b", 0.7232, 0.5, 0.0658]], "relaxed_in": "r²SCAN", "starting_structure": "a calculated one from the Open Quantum Materials Database"}, "values": {"filled_shells": {"Hf 5d": {"electrons_per_atom": 3.0, "centre_eV": -3.22, "lower_mark_eV": null, "upper_mark_eV": -0.8}, "Zr 4d": {"electrons_per_atom": 3.1, "centre_eV": -3.08, "lower_mark_eV": -7.8, "upper_mark_eV": -0.8}, "Ni 3d": {"electrons_per_atom": 8.9, "centre_eV": -2.05, "lower_mark_eV": -3.8, "upper_mark_eV": -0.9}, "Pd 4d": {"electrons_per_atom": 9.2, "centre_eV": -3.79, "lower_mark_eV": -5.6, "upper_mark_eV": -1.8}, "As 4s": {"electrons_per_atom": 1.5, "centre_eV": -12.17, "lower_mark_eV": -13.0, "upper_mark_eV": -7.6}, "As 4p": {"electrons_per_atom": 3.7, "centre_eV": -4.26, "lower_mark_eV": -6.5, "upper_mark_eV": -1.3}}, "states_at_the_fermi_level_per_eV_per_atom": 0.088, "mean_states_per_eV_per_atom_in_ranges_from_the_fermi_level": {"−1.5 to 0 eV": 0.53, "−0.3 to 0 eV": 0.12, "0 to 0.3 eV": 0.21, "0 to 1.5 eV": 0.47}, "shares_at_the_fermi_level_percent": {"Hf 5d": 26, "As 4p": 24, "Pd 4d": 16, "Ni 3d": 14, "Zr 4d": 14, "As 4s": 1, "the rest": 5}, "states_at_the_fermi_level_per_eV_per_atom_of_its_element": {"Hf 5d": 0.12, "Zr 4d": 0.13, "Ni 3d": 0.14, "Pd 4d": 0.053, "As 4s": 0.003, "As 4p": 0.058}}, "ground_state": {"method": "r²SCAN", "program": "our DFT code", "energy_above_hull_meV_per_atom": 18, "magnetic_order": "none"}, "notes_on_the_results": {"notes": ["Part of Hf 5d lies far down, among the s bands, which pull its lower mark down to −8.5 eV, so that isn't given as a value.", "Within 1.5 eV of the Fermi level the density of states, per eV and atom and averaged over about 0.1 eV, is highest (0.99) at −0.85 eV. Within 1.5 eV of the Fermi level it is lowest (0.083) at −0.05 eV."]}, "run_times": {"this_property": ["Our DFT code, r²SCAN single point with density of states (11 atoms, 270 k-points, 1,530-point k-mesh for the density of states): 97 s on 16 vCPUs (AMD EPYC)."]}}